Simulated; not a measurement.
{"formula": "Ba2Bi2O7", "space_group": "Imma", "property": "point defect", "of": {"defect": "Mn on Bi's site", "site": ["Bi", "4b", 0, 0, 0.5]}, "method": {"name": "HSE06 supercell at one k-point, with the atoms held where r²SCAN left them after a search in PBEsol, and corrected for its size", "program": "VASP 6.6.1, with our DFT code for the band gap and the permittivities, and pydefect 0.10.1 for the correction", "known_error": "Twelve levels of V to Ni in five semiconductors, none an oxide or halide, lay 0.2 eV too near the valence band on average and up to 0.75."}, "notes": ["Only the nearest neighbours are listed, so longer bonds may be left out."], "caution": "Some of these results are doubtful; see the notes after them.", "values": {"host_band_gap_eV": 1.43, "stable_charges": [2, 1, 0], "further_charges_may_be_stable": true, "transition_levels": [{"charges": "+2/+1", "above_valence_band_eV": 0.61, "below_conduction_band_eV": 0.82}, {"charges": "+1/0", "above_valence_band_eV": 0.98, "below_conduction_band_eV": 0.46}]}, "structure": {"cell": {"a": 8.011, "b": 11.038, "c": 8.175}, "sites": [["Ba", "4a", 0, 0, 0], ["Ba", "4c", 0.25, 0.25, 0.25], ["Bi", "4b", 0, 0, 0.5], ["Bi", "4d", 0.25, 0.25, 0.75], ["O", "4e", 0, 0.25, 0.8512], ["O", "8h", 0, 0.0915, 0.2851], ["O", "16j", 0.204, 0.1192, 0.5673]], "relaxed_in": "r²SCAN", "starting_structure": "a guess, made by putting other elements into another crystal's structure, and relaxing or resizing it with learned potentials"}, "ground_state": {"method": "r²SCAN", "program": "our DFT code", "energy_above_hull_meV_per_atom": 0, "magnetic_order": "none"}, "notes_on_the_results": {"notes": ["Charges from +2 to 0 were calculated, in a supercell of 88 atoms whose images lie 11.4 Å apart. There, at one mean-value k-point, away from Γ, VASP relaxed 19 defect structures with PBEsol, and then, with r²SCAN, the best at each charge that the defect held. A relaxation stops, often at its first step in the second functional, once it is predicted to gain under 4 meV more in the first or 8 meV in the second, and that gain is counted. One that runs out of steps may have up to 50 meV left. The size correction (after Kumagai and Oba) uses a static permittivity of 16.5 to 19.4 by axis. Of two sites it is on the one that is lowest at a charge of +2, by 0.52 eV in PBEsol. Its other charges were started only there, and on another site its levels may differ.", "VASP then ran HSE06 on four of the defect's structures and on the perfect cell, with the atoms held. Those are the states that were stable in r²SCAN or might become so, with any other spin that lay lowest in PBEsol but that neither of the two could hold, and the hybrid hasn't tested any other charge. The valence-band top is the perfect cell's highest level, moved by r²SCAN's step from its k-point to the true top, and the gap of 1.4 eV is HSE06's by our DFT code. These values leave out spin–orbit coupling, which widens the ground state's gap by 0.03 eV.", "As the Fermi level rises through the gap, the defect's charge goes from +2 to +1, then 0. (+2/+1) lies 0.61 eV above the valence-band top and 0.82 eV below the conduction-band bottom. (+1/0) lies 0.98 eV above the valence-band top and 0.46 eV below the conduction-band bottom. No negative state was found to be stable in the gap.", "Counting from the valence-band top, the study from r²SCAN's energies, in the same gap, has (+2/+1) at 0.57 eV; (+1/0) not settled.", "At a charge of +2, with two unpaired electrons and 53% of the atoms' spin on one Mn, it has 6 O at 1.67 to 2.30 Å, where Bi had 6 O at 2.03 to 2.17 Å, and lies 0.3 Å off the site. At a charge of +1, with one unpaired electron and 62% of the atoms' spin on one Mn, it has 6 O at 1.67 to 2.29 Å, where Bi had 6 O at 2.03 to 2.17 Å, and lies 0.3 Å off the site. At a charge of 0, with two unpaired electrons and 88% of the atoms' spin on one Mn, it has 6 O at 1.68 to 2.26 Å, where Bi had 6 O at 2.03 to 2.17 Å.", "At a charge of 0, HSE06 leaves a force of 2.2 eV/Å, net of any in the perfect cell, on an atom, so that state might gain up to some tenths of an eV by relaxing.", "Where Mn has a partly filled d or f shell, its levels are less sure, since its structures and spins come from semilocal functionals, and a hybrid too can misplace such a shell. No run was made at a negative charge, since the search stops where PBEsol shows no level of the defect's own for more electrons, so such a state isn't ruled out.", "The remaining notes are on the crystal's structure and ground state.", "At its size, the gap in r²SCAN is typically 20 to 40% too narrow, by our tests, and can be under half the real one."]}, "run_times": {"this_property": ["Our DFT code, r²SCAN single point (22 atoms, 3×3×3 k-mesh): 15 s on 4 vCPUs (AMD EPYC).", "Our DFT code, HSE06 single point with band energies (22 atoms, 48 k-points, bands at 3 k-points): 19 min on 16 vCPUs (AMD EPYC).", "Our DFT code, r²SCAN single point with band energies (22 atoms, 4×4×4 k-mesh, bands at 4 k-points): 18 s on 4 vCPUs (AMD EPYC).", "Our DFT code, r²SCAN DFPT Γ-point phonons, permittivity and Born charges with their ground state (22 atoms, 4×4×4 k-mesh, further k-points of its own for the field's response): 2.5 min on 16 vCPUs (AMD EPYC).", "pydefect, finite-size charge corrections, 17 runs: 1 to 4 s each on 4 vCPUs, summing to 42 s.", "Its runs, timed or not, include those on the perfect crystal, and the semilocal search for the defect's structures."]}}